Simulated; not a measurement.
{"formula": "SrZnSbF", "space_group": "P4/nmm", "property": "band gap", "method": {"name": "HSE06, without phonons or spin–orbit coupling, but for the values that name the coupling", "program": "dft"}, "notes": ["The change that spin–orbit coupling makes to the gap is from HSE06 made self-consistent with it.", "The gap with the coupling is the one to compare with measurement.", "In our tests on 16 gaps under 4 eV, HSE06 with the coupling was 0.2 eV narrower than measured on average, and it can be 1 eV narrower in an ionic crystal."], "structure": {"origin_choice": 2, "cell": {"a": 4.295, "c": 9.472}, "sites": [["Sr", "2c", 0.25, 0.25, 0.3619], ["Zn", "2a", 0.75, 0.25, 0], ["Sb", "2c", 0.25, 0.25, 0.8228], ["F", "2b", 0.75, 0.25, 0.5]], "relaxed_in": "r²SCAN", "starting_structure": "a calculated one from the Materials Project"}, "values": {"band_gap_eV": 0.56, "gap_type": "direct", "valence_top_at": "Γ", "conduction_bottom_at": "Γ", "least_direct_gap_eV": 0.56, "band_gap_with_spin_orbit_eV": 0.33, "least_direct_gap_with_spin_orbit_eV": 0.33}, "ground_state": {"method": "r²SCAN", "program": "dft", "energy_above_hull_meV_per_atom": 0, "band_gap_eV": 0.17, "band_gap_with_spin_orbit_eV": 0.0, "magnetic_order": "none"}, "notes_on_the_results": {"on_the_method": {"known_error": "In our tests on 27 semiconductors to which it gave under 1 eV, HSE06 missed the measured gap by 0.2 eV on average."}}, "run_times": {"this_property": ["HSE06 single point (8 atoms, 147 k-points): 27 s on 16 vCPUs (AMD EPYC).", "HSE06 single point with band energies, 5 runs (8 atoms, 147 k-points): from 54 s (bands at 5 k-points) to 1.9 min (bands at 9 k-points) on 16 vCPUs, summing to 6.5 min.", "HSE06+SOC single point with band energies, 4 runs (8 atoms, 147 k-points): from 3.4 min (bands at 1 k-point) to 7.2 min (bands at 9 k-points) on 32 vCPUs (AMD EPYC), summing to 20 min.", "Together these used 12 vCPU-hours."]}}